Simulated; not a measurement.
{"material": "amorphous Si₅₉Zr₂₂Al₁₉ oxynitride with 59% N", "family": "silicate glasses and oxynitrides", "design": {"base": "Si", "second": "Zr", "second_percent": 22, "third": "Al", "third_percent": 19, "fourth": null, "fourth_percent": 0, "nitrogen": 59}, "nominal_atomic_percent": {"Al": 7.69, "N": 35.12, "O": 24.41, "Si": 23.88, "Zr": 8.9}, "method": "One cell of this glass, which learned potentials quenched from the melt and DFT then relaxed. One cell's values scatter about the glass's. Springs kept the hot anions from pairing. So fast a quench leaves more disorder than a real glass has, and the composition may really crystallise or unmix. VASP then calculated the cells in r²SCAN+rVV10 at one k-point, without spin. A cell counts as relaxed if no force is over 0.15 eV/Å. A learned potential proposes how the ions follow a strain or a field, and directions in which it slides are pinned. That can leave one cell's modulus a fifth too high. The moduli are Voigt's averages, an upper bound. Neighbours are counted within 1.32 times the cation's usual distance to its three nearest anions, and their means are over the cations. The mean bond length averages each kind of bond's median. The formation energy is from the elements' crystals and molecules, whose runs had their own cutoff and k-meshes, with no correction. The electrons' responses are plain r²SCAN's. The spectrum is of independent electrons on a finer mesh, with the empty bands raised by HSE06's shift. Tauc's line is fitted where α is 30,000 to 200,000 per cm, and no gap is given where it ends well below the cells' lowest transitions. The index is at 633 nm, from ε∞ in a finite field, with that spectrum's dispersion.", "check_against_measurements": {"summary": "Against measurements on dense films and bulk glasses of oxides and oxynitrides, this method's mean error, and its root-mean-square error in a change, were: density 1% low and 5% (45 cases); Young's modulus 18% low and 21% (29 cases); index 1% high and 3% (34 cases); dielectric constant κ 3% low and 37% (76 cases); Tauc gap 13% low and 23% (31 cases, and 1 with no value). Over amorphous materials of all sorts, they were 1% high and 2% for 50 bond lengths, and 1% high and 13% for 53 coordination numbers. No formation energy or thermal conductivity was compared.", "properties": {"density": {"bar": "met", "least_change_taken_as_resolved": "12%"}, "Young's modulus": {"bar": "missed, with an error in a change of 21% (23% among films), against a bar of 11% and 64% for predicting no change", "least_change_taken_as_resolved": "26%"}, "refractive index": {"bar": "missed, with an error in a change of 4.1% among films, against a bar of 3.5% and 19% for predicting no change", "least_change_taken_as_resolved": "7%"}, "dielectric constant κ": {"bar": "missed, with an error in a change of 37% (45% among films), against a bar of 15% and 90% for predicting no change", "least_change_taken_as_resolved": "45%"}, "Tauc gap": {"bar": "missed, with an error in a change of 23%, against a bar of 9% and 39% for predicting no change", "least_change_taken_as_resolved": "26%"}, "mean bond length": {"bar": "missed, with an error in a change of 2.7% among films, against a bar of 2% and 22% for predicting no change", "least_change_taken_as_resolved": "4%"}, "mean coordination number": {"bar": "missed, with an error in a change of 13% (15% among films), against a bar of 10% and 69% for predicting no change", "least_change_taken_as_resolved": "17%"}}}, "atoms_in_the_cell": {"Al": 8, "N": 34, "O": 23, "Si": 23, "Zr": 8}, "density_g_per_cm3": 3.612, "youngs_modulus_gpa": 179.675, "mean_coordination": 4.513, "mean_bond_length_angstrom": 1.867, "formation_energy_ev_per_atom": -1.961, "bulk_modulus_gpa": 115.496, "shear_modulus_gpa": 72.408, "failures": [], "structure_from_the_learned_potential": {"cubic_cell_side_angstrom": 10.423, "positions_angstrom": {"Al": [[7.279, 9.314, 9.443], [8.965, 4.052, 6.956], [1.961, 9.475, 10.148], [2.593, 4.892, 0.203], [6.106, 0.67, 1.332], [6.716, 1.671, 6.703], [1.288, 1.964, 0.847], [9.996, 1.875, 5.795]], "N": [[3.983, 4.646, 1.466], [5.856, 2.356, 5.292], [9.844, 6.818, 5.353], [9.839, 7.252, 2.36], [3.266, 8.942, 1.08], [9.254, 9.693, 2.96], [8.441, 0.18, 8.557], [8.597, 8.947, 0.184], [0.505, 9.175, 8.721], [5.731, 9.833, 10.318], [3.278, 1.695, 7.418], [7.464, 8.402, 7.692], [7.292, 4.555, 6.282], [5.104, 2.152, 0.286], [1.66, 10.163, 3.626], [1.557, 3.515, 10.332], [2.157, 9.791, 6.479], [8.525, 5.649, 8.151], [5.981, 4.533, 9.089], [5.624, 6.446, 7.583], [0.595, 6.091, 8.366], [5.363, 2.706, 2.862], [2.28, 0.932, 9.937], [7.685, 1.517, 2.075], [0.262, 1.285, 7.408], [9.965, 3.485, 8.486], [5.239, 7.028, 10.305], [3.482, 8.981, 8.937], [0.204, 1.728, 2.351], [3.248, 5.531, 9.03], [2.79, 2.013, 2.192], [1.636, 2.052, 5.053], [4.622, 7.146, 3.069], [9.74, 9.409, 6.265]], "O": [[2.051, 4.332, 6.909], [8.402, 2.281, 6.974], [2.042, 7.644, 3.708], [2.156, 4.682, 4.356], [0.45, 9.425, 0.769], [5.316, 0.124, 2.917], [3.923, 0.657, 4.804], [7.052, 0.067, 6.151], [5.346, 5.131, 4.572], [9.664, 5.47, 0.245], [5.874, 1.886, 8.246], [6.475, 7.557, 5.287], [10.215, 3.77, 5.637], [10.041, 1.207, 10.044], [4.716, 8.815, 6.636], [7.093, 6.434, 3.085], [1.674, 6.026, 1.309], [7.821, 2.588, 9.644], [6.975, 4.229, 1.335], [10.205, 4.781, 2.748], [9.07, 1.403, 4.468], [2.615, 7.129, 6.925], [7.597, 3.864, 3.804]], "Si": [[3.207, 8.635, 7.274], [6.058, 7.891, 6.829], [2.138, 5.811, 7.792], [9.095, 1.896, 8.74], [4.15, 2.885, 1.665], [1.595, 1.426, 3.295], [9.52, 8.755, 1.59], [0.049, 5.869, 1.575], [4.881, 5.902, 9.023], [6.235, 2.881, 9.542], [1.476, 3.77, 5.458], [9.783, 9.952, 9.789], [6.401, 3.92, 5.003], [0.615, 10.054, 7.267], [2.785, 0.98, 5.991], [6.887, 5.289, 7.768], [8.218, 9.824, 7.013], [5.832, 6.661, 4.124], [5.16, 1.438, 4.02], [7.036, 3.037, 2.438], [4.487, 8.597, 10.352], [9.159, 1.004, 2.892], [9.873, 5.064, 9.119]], "Zr": [[4.127, 0.782, 9.087], [0.225, 8.714, 4.229], [5.748, 5.818, 1.465], [3.397, 9.238, 3.063], [8.953, 5.803, 3.884], [1.609, 2.531, 8.538], [9.659, 7.332, 7.303], [2.882, 5.972, 3.078]]}}, "structure_relaxed_by_dft": {"cubic_cell_side_angstrom": 10.385, "positions_angstrom": {"Al": [[7.244, 9.263, 9.409], [8.94, 4.059, 6.944], [1.955, 9.433, 10.117], [2.581, 4.886, 0.211], [6.087, 0.648, 1.32], [6.684, 1.662, 6.678], [1.244, 1.953, 0.839], [9.957, 1.893, 5.764]], "N": [[3.988, 4.642, 1.442], [5.831, 2.364, 5.277], [9.843, 6.754, 5.398], [9.833, 7.219, 2.398], [3.242, 8.877, 1.069], [9.206, 9.642, 2.971], [8.413, 0.165, 8.526], [8.558, 8.888, 0.189], [0.516, 9.133, 8.697], [5.707, 9.795, 10.286], [3.262, 1.728, 7.396], [7.406, 8.366, 7.667], [7.306, 4.596, 6.192], [5.08, 2.142, 0.284], [1.641, 10.123, 3.612], [1.524, 3.518, 10.304], [2.137, 9.776, 6.456], [8.471, 5.619, 8.151], [5.942, 4.491, 9.002], [5.57, 6.408, 7.503], [0.573, 6.067, 8.39], [5.343, 2.716, 2.858], [2.267, 0.936, 9.906], [7.651, 1.487, 2.052], [0.241, 1.29, 7.385], [9.923, 3.472, 8.464], [5.233, 6.995, 10.228], [3.476, 8.953, 8.889], [0.186, 1.717, 2.352], [3.22, 5.517, 8.997], [2.777, 2.012, 2.186], [1.608, 2.054, 5.047], [4.661, 7.14, 2.991], [9.698, 9.357, 6.247]], "O": [[2.007, 4.328, 6.896], [8.36, 2.291, 6.949], [2.069, 7.614, 3.734], [2.217, 4.661, 4.347], [0.444, 9.387, 0.777], [5.293, 0.126, 2.907], [3.898, 0.673, 4.792], [7.009, 0.06, 6.12], [5.334, 5.14, 4.523], [9.598, 5.442, 0.302], [5.853, 1.848, 8.218], [6.485, 7.551, 5.242], [10.171, 3.792, 5.592], [10.011, 1.202, 10.011], [4.672, 8.773, 6.555], [7.135, 6.386, 3.061], [1.679, 6.016, 1.312], [7.796, 2.566, 9.605], [6.934, 4.184, 1.284], [10.24, 4.746, 2.795], [9.011, 1.408, 4.461], [2.556, 7.12, 6.902], [7.589, 3.828, 3.762]], "Si": [[3.181, 8.617, 7.232], [6.018, 7.862, 6.776], [2.102, 5.801, 7.781], [9.068, 1.883, 8.689], [4.133, 2.885, 1.652], [1.582, 1.424, 3.278], [9.481, 8.703, 1.602], [0.064, 5.842, 1.611], [4.851, 5.867, 8.958], [6.213, 2.863, 9.508], [1.478, 3.773, 5.424], [9.743, 9.904, 9.767], [6.38, 3.918, 4.951], [0.599, 10.023, 7.245], [2.766, 0.999, 5.979], [6.85, 5.272, 7.701], [8.175, 9.773, 6.977], [5.858, 6.661, 4.067], [5.138, 1.444, 4.006], [7.012, 3.011, 2.405], [4.469, 8.55, 10.307], [9.11, 0.985, 2.89], [9.817, 5.028, 9.138]], "Zr": [[4.103, 0.784, 9.06], [0.23, 8.661, 4.225], [5.774, 5.816, 1.425], [3.386, 9.226, 3.05], [8.95, 5.691, 3.956], [1.6, 2.546, 8.51], [9.621, 7.304, 7.33], [2.915, 5.96, 3.058]]}}, "run_times": ["melt and quench on the learned potential PET-MAD-S 1.6 (with VASP's single points, to correct its pressure), 6 runs (96 to 104 atoms): 6,141 to 6,569 s each on 4 vCPUs (AMD EPYC).", "r²SCAN+rVV10 relaxation in VASP, 6 runs (96 to 104 atoms): 195 to 437 s each on 16 vCPUs (AMD EPYC, Intel Xeon).", "r²SCAN response to a field in VASP, 4 runs (99 to 101 atoms): 693 to 1,653 s each on 16 vCPUs (AMD EPYC, Intel Xeon).", "r²SCAN+rVV10 force constants in VASP, 4 runs (99 to 101 atoms): 460 to 560 s each on 16 vCPUs (AMD EPYC).", "r²SCAN+rVV10 elastic constants in VASP, 6 runs (96 to 104 atoms): 600 to 874 s each on 16 vCPUs (AMD EPYC, Intel Xeon).", "HSE06 levels in VASP, 4 runs (99 to 101 atoms): 108 to 190 s each on 16 vCPUs (AMD EPYC, Intel Xeon).", "r²SCAN optical spectrum in VASP, 4 runs (99 to 101 atoms): 365 to 657 s each on 16 vCPUs (AMD EPYC, Intel Xeon)."]}